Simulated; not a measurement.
{"formula": "InAl3P4", "space_group": "P-43m", "property": "a dopant's or impurity's charge states, levels and formation energy", "of": {"defect": "Ru on In's site"}, "series": ["Guests on In's site in InAl3P4 (P-43m)", "Ru on In's site in different crystals"], "results": {"r²SCAN": {"method": {"name": "r²SCAN supercell at one k-point, searched from several starting structures in PBEsol, corrected for its size, and set against HSE06's band edges, with the energies of the states that are stable or nearly so from a larger supercell of 96 atoms", "program": "VASP 6.6.1 for the supercells and the alignment of the band edges, and our DFT code for the host's permittivities, gap in HSE06 and competing phases, with our own scripts for the search, the relaxations and the size correction", "known_error": "As it's run here, against 33 measured levels of 4d and 5d metals on a site (21 in Si or Ge), this method was 0.18 eV off on average, or 14% of the gap (35% at worst), and mostly too high, where guessing mid-gap is 26% off. Any that it didn't find in the gap (5) count as at its edge. That passed our mark. The tests of the method as it's run here weren't blind: the calculation, and our rules for which values count, were refined after results on those cases had been seen, though nothing was fitted to them. Formation energies were checked only for 8 interstitial 3d metals in Si, and were 0.43 eV (16%) from measured ones on average, and mostly too low.", "formation_energies": "They are VASP's, all lowered by 0.03 eV, which is our DFT code's difference from it on single points at a charge of +1, each with its own elements. That is because VASP's PAW files here are lighter."}, "values": {"host_band_gap_in_HSE06_eV": 2.4, "stable_charges": [1, 0, -1, -2], "transition_levels": [{"charges": "+1/0", "above_valence_band_eV": 1.21, "below_conduction_band_eV": 1.2}, {"charges": "0/-1", "above_valence_band_eV": 1.81, "below_conduction_band_eV": 0.59}, {"charges": "-1/-2", "above_valence_band_eV": 2.26, "below_conduction_band_eV": 0.14}], "formation_energy_with_fermi_level_at_valence_band_top_eV": {"+3": 2.34, "+1": 1.42, "0": 2.62, "-1": 4.44, "-2": 6.7, "-3": 9.96}, "formation_energy_with_fermi_level_in_mid_gap_eV": 2.62, "growth_for_these_energies": {"favours_the_defect": "most", "chemical_potentials_from_elements_at_0_K_eV": {"Ru": -0.72, "In": -0.09}, "in_equilibrium_with": ["the phases into which the crystal would decompose, in its place", "solid RuIn₃ from the Materials Project", "solid InP from the Materials Project", "solid RuP₂ from the Materials Project"]}, "unpaired_electrons": {"+1": 0, "0": 1, "-1": 2, "-2": 3}}, "bader_charges": {"method": "Bader's partition of r²SCAN's density in our DFT code, on VASP's structures and spins, in units of e. They are usually much smaller than formal charges.", "by_the_cell's_charge": {"+1": {"guest": 0.25, "atom_that_it_replaces": 0.95, "nearest_neighbours": [{"element": "P", "count": 4, "mean_charge": -1.53, "in_the_perfect_crystal": -1.89}]}, "0": {"guest": 0.23, "atom_that_it_replaces": 0.95, "nearest_neighbours": [{"element": "P", "count": 4, "mean_charge": -1.67, "in_the_perfect_crystal": -1.89}]}, "−1": {"guest": 0.19, "atom_that_it_replaces": 0.95, "nearest_neighbours": [{"element": "P", "count": 4, "mean_charge": -1.8, "in_the_perfect_crystal": -1.89}]}, "−2": {"guest": 0.12, "atom_that_it_replaces": 0.95, "nearest_neighbours": [{"element": "P", "count": 4, "mean_charge": -1.92, "in_the_perfect_crystal": -1.89}]}}}, "second_code": {"method": "Our DFT code repeated the stable states in r²SCAN as single points on VASP's structures and spins, with its own PAW files and its own energies of the elements. It then searched each for a lower electronic state, with the spin free and the atoms held. The structures, the band edges, any change in a larger supercell and any hydrogen-like estimate are taken from the first calculation, so those aren't checked.", "levels_above_valence_band": {"(+1/0)": {"VASP_eV": 1.21, "dft_eV": 1.2, "difference_as_percent_of_the_gap": -0.1}, "(0/−1)": {"VASP_eV": 1.81, "dft_eV": 1.81, "difference_as_percent_of_the_gap": -0.2}, "(−1/−2)": {"VASP_eV": 2.26, "dft_eV": 2.25, "difference_as_percent_of_the_gap": -0.5}}, "formation_energy_from_the_elements_in_mid_gap": {"VASP_eV": 2.02, "dft_eV": 1.98, "difference_as_percent": -1.7}, "search_by_charge": {"+1": "It found no state more than 0.05 eV lower.", "0": "It found no state more than 0.05 eV lower.", "−1": "It found no state more than 0.05 eV lower.", "−2": "It found no state more than 0.05 eV lower."}}, "g0w0": {"method": "Our DFT code ran G₀W₀ from r²SCAN, without spin–orbit coupling, on the host's own cell, with a k-mesh of 3×3×3, and on the defect's closed shells, with the supercell's 48 sites and one k-point. A closed shell's quasiparticle gives the level with the atoms held, and our own code corrects that for the cell's size, taking its charge as a point. VASP's energy of the relaxation that follows is added where an electron leaves, and subtracted where one arrives. A level that takes several electrons at once is the mean of its steps. These levels weren't converged in the cell's size or checked against measurements, and a d or f level can depend strongly on the functional from which G₀W₀ starts.", "host's_gap_eV": 2.68, "levels": {"(+1/0)": {"r²SCAN's_level_as_percent_of_HSE06's_gap": 50, "G₀W₀'s_level_above_its_valence_band_eV": 1.3, "as_percent_of_its_gap": 48, "steps": [{"from_charge": 1, "to_charge": 0, "G₀W₀'s_level_with_the_atoms_held_eV": 1.48, "r²SCAN's_relaxation_energy_eV": 0.23, "change_in_a_larger_supercell_eV": 0.04}]}}}}, "HSE06": {"method": {"name": "HSE06 supercell at one k-point, with the atoms relaxed from where r²SCAN left them after a search in PBEsol, and corrected for its size, with r²SCAN's changes of energy in a larger supercell of 96 atoms", "program": "Our DFT code, after the semilocal runs in VASP 6.6.1, with our own scripts for the search, the relaxations and the size correction", "known_error": "As it's run here, against 33 measured levels of 4d and 5d metals on a site (21 in Si or Ge), this method was 0.12 eV off on average, or 10% of the gap (32% at worst), and mostly too high, where guessing mid-gap is 26% off. Any that it didn't find in the gap (6) count as at its edge. That passed our mark. The tests of the method as it's run here weren't blind: the calculation, and our rules for which values count, were refined after results on those cases had been seen, though nothing was fitted to them."}, "values": {"host_band_gap_eV": 2.4, "stable_charges": [1, 0, -1, -2], "transition_levels": [{"charges": "+1/0", "above_valence_band_eV": 1.08, "below_conduction_band_eV": 1.33}, {"charges": "0/-1", "above_valence_band_eV": 1.7, "below_conduction_band_eV": 0.7}, {"charges": "-1/-2", "above_valence_band_eV": 2.17, "below_conduction_band_eV": 0.23}], "capture_of_a_carrier": {"charge_before": 1, "captures": "electron", "zero_phonon_line_eV": 1.33, "relaxation_energy_eV": 0.24, "mean_phonon_energy_meV": 37, "huang_rhys_factor": 6.4, "classical_barrier_to_nonradiative_capture_eV": 1.24, "emission_peak_if_radiative_eV": 1.09, "emission_width_at_300_K_eV": 0.28}}}, "DD-RSH-CAM": {"method": {"name": "DD-RSH-CAM supercell at one k-point, with the atoms relaxed from where r²SCAN left them after a search in PBEsol, and corrected for its size, with r²SCAN's changes of energy in a larger supercell of 96 atoms", "program": "Our DFT code, after the semilocal runs in VASP 6.6.1, with our own scripts for the search, the relaxations and the size correction", "known_error": "As it's run here, against 31 measured levels of 4d and 5d metals on a site (21 in Si or Ge), this method was 0.17 eV off on average, or 13% of the gap (32% at worst), and mostly too high, where guessing mid-gap is 25% off. Any that it didn't find in the gap (6) count as at its edge. That passed our mark. It gave no value for 2 more. The tests of the method as it's run here weren't blind: the calculation, and our rules for which values count, were refined after results on those cases had been seen, though nothing was fitted to them."}, "values": {"host_band_gap_eV": 2.55, "stable_charges": [1, 0, -1, -2], "transition_levels": [{"charges": "+1/0", "above_valence_band_eV": 1.12, "below_conduction_band_eV": 1.43}, {"charges": "0/-1", "above_valence_band_eV": 1.73, "below_conduction_band_eV": 0.82}, {"charges": "-1/-2", "above_valence_band_eV": 2.18, "below_conduction_band_eV": 0.37}], "capture_of_a_carrier": {"charge_before": 1, "captures": "electron", "zero_phonon_line_eV": 1.43, "relaxation_energy_eV": 0.26, "mean_phonon_energy_meV": 37, "huang_rhys_factor": 6.9, "classical_barrier_to_nonradiative_capture_eV": 1.33, "emission_peak_if_radiative_eV": 1.17, "emission_width_at_300_K_eV": 0.29}}}}, "formation_energy_from_the_elements_in_mid_gap": {"about": "The guest comes from its element at 0 K, and any atom that it replaces returns to its own, so no compound limits their chemical potentials. The Fermi level is in the middle of HSE06's gap, and each method has its own lowest charge there. The elements have r²SCAN's structures and magnetic orders in each method, but for weak moments and moves worth under 0.05 eV, and any change that r²SCAN found in a larger supercell is added in each. Unless it's noted otherwise, the r²SCAN and rev-vdW-DF2 values are VASP's, shifted by our DFT code's difference from it on single points in r²SCAN. The HSE06 value comes from the same code and supercells as its levels, with no dispersion forces. The rev-vdW-DF2 value comes from single points in VASP on r²SCAN's structures and spins, at each charge within 0.5 eV of the lowest in r²SCAN. HSE06's and rev-vdW-DF2's formation energies haven't been checked against measurements. The charge in mid-gap is +1 in r²SCAN, 0 in HSE06, +1 in rev-vdW-DF2. HSE06's value rests on elemental Ru, and a hybrid is poorly suited to a metal with partly filled d bands.", "r²SCAN": {"program": "VASP, shifted towards our DFT code", "charge": 1, "energy_eV": 1.98}, "HSE06": {"program": "our DFT code", "charge": 0, "energy_eV": 1.68, "by_charge_with_fermi_level_at_valence_band_top_eV": {"+1": 0.61, "0": 1.68, "−1": 3.38, "−2": 5.56}}, "rev-vdW-DF2": {"program": "VASP, shifted towards our DFT code", "charge": 1, "energy_eV": 1.88}, "agreement": {"on_the_sign": "they agree", "spread_eV": 0.3, "spread_as_percent_of_the_mean_size": 16}}, "explaining_quantities": {"about": "These are for the first supercell, and the charges that came out stable, except those whose energy is only an estimate. Each functional relaxes from the last one's structure, and stops once it's predicted to gain under 8 meV more (16 in r²SCAN, after its first step), so distances may be a few hundredths of an Å off its own minimum, or still the last one's. One k-point can split bonds that should be equal, by as much as 6% for a soft centre in a narrow gap, and so a splitting of that size doesn't show a real distortion. A guest's move off its site may be false too. Orbitals are Kohn–Sham ones at the supercell's one k-point, which misses the band edges, and count from that functional's own valence-band top with no correction for the cell's charge, so they aren't transition levels. The nearest atoms needn't all be bonded.", "host_band_edges_on_r²SCAN's_structure_with_the_mean_potentials_aligned": {"r²SCAN": {"valence_band_top_eV": 0.0, "conduction_band_bottom_eV": 2.06}, "HSE06": {"valence_band_top_eV": -0.28, "conduction_band_bottom_eV": 2.12}}, "host_static_permittivity_in_r²SCAN_principal_values": [10.2, 10.2, 10.2], "r²SCAN": {"moments_and_shares": "within VASP's atomic spheres", "nearest_atoms_of_the_replaced_atom_Å": {"P": [2.52, 2.52, 2.52, 2.52]}, "by_charge": {"+1": {"nearest_atoms_Å": {"P": [2.3, 2.3, 2.31, 2.31]}, "guest_off_its_site_Å": 0.01, "largest_move_of_a_host_atom_Å": 0.23, "the_cell's_moment_μB": 0, "highest_filled_orbital": {"eV": -0.2, "percent_on_the_guest": 59}, "lowest_empty_orbital": {"eV": 1.15, "percent_on_the_guest": 62}}, "0": {"nearest_atoms_Å": {"P": [2.31, 2.31, 2.33, 2.33]}, "guest_off_its_site_Å": 0.08, "largest_move_of_a_host_atom_Å": 0.26, "the_cell's_moment_μB": 1, "moment_on_the_guest_μB": 0.52, "highest_filled_orbital": {"eV": 0.94, "percent_on_the_guest": 61}, "lowest_empty_orbital": {"eV": 1.51, "percent_on_the_guest": 64}}, "-1": {"nearest_atoms_Å": {"P": [2.34, 2.34, 2.34, 2.34]}, "guest_off_its_site_Å": 0.0, "largest_move_of_a_host_atom_Å": 0.21, "the_cell's_moment_μB": 2, "moment_on_the_guest_μB": 1.07, "highest_filled_orbital": {"eV": 1.3, "percent_on_the_guest": 62}, "lowest_empty_orbital": {"eV": 1.76, "percent_on_the_guest": 63}}, "-2": {"nearest_atoms_Å": {"P": [2.35, 2.35, 2.35, 2.35]}, "guest_off_its_site_Å": 0.0, "largest_move_of_a_host_atom_Å": 0.17, "the_cell's_moment_μB": 3, "moment_on_the_guest_μB": 1.59, "highest_filled_orbital": {"eV": 1.58, "percent_on_the_guest": 65}, "lowest_empty_orbital": {"eV": 2.39, "percent_on_the_guest": 60}}}}, "HSE06": {"moments_and_shares": "Hirshfeld's and Voronoi's, in our DFT code", "nearest_atoms_of_the_replaced_atom_Å": {"P": [2.52, 2.52, 2.52, 2.52]}, "by_charge": {"+1": {"nearest_atoms_Å": {"P": [2.28, 2.28, 2.29, 2.29]}, "guest_off_its_site_Å": 0.02, "largest_move_of_a_host_atom_Å": 0.25, "the_cell's_moment_μB": 0, "highest_filled_orbital": {"eV": -0.39, "percent_on_the_guest": 15}, "lowest_empty_orbital": {"eV": 1.6, "percent_on_the_guest": 34}}, "0": {"nearest_atoms_Å": {"P": [2.3, 2.3, 2.32, 2.32]}, "guest_off_its_site_Å": 0.09, "largest_move_of_a_host_atom_Å": 0.27, "the_cell's_moment_μB": 1, "moment_on_the_guest_μB": 0.55, "highest_filled_orbital": {"eV": 0.75, "percent_on_the_guest": 32}, "lowest_empty_orbital": {"eV": 1.98, "percent_on_the_guest": 36}}, "-1": {"nearest_atoms_Å": {"P": [2.33, 2.33, 2.34, 2.34]}, "guest_off_its_site_Å": 0.0, "largest_move_of_a_host_atom_Å": 0.21, "the_cell's_moment_μB": 2, "moment_on_the_guest_μB": 1.17, "highest_filled_orbital": {"eV": 1.12, "percent_on_the_guest": 34}, "lowest_empty_orbital": {"eV": 2.24, "percent_on_the_guest": 36}}, "-2": {"nearest_atoms_Å": {"P": [2.36, 2.36, 2.36, 2.36]}, "guest_off_its_site_Å": 0.0, "largest_move_of_a_host_atom_Å": 0.16, "the_cell's_moment_μB": 3, "moment_on_the_guest_μB": 1.76, "highest_filled_orbital": {"eV": 1.44, "percent_on_the_guest": 36}, "lowest_empty_orbital": {"eV": 2.87, "percent_on_the_guest": 15}}}}, "DD-RSH-CAM": {"moments_and_shares": "Hirshfeld's and Voronoi's, in our DFT code", "nearest_atoms_of_the_replaced_atom_Å": {"P": [2.52, 2.52, 2.52, 2.52]}, "by_charge": {"+1": {"nearest_atoms_Å": {"P": [2.28, 2.28, 2.28, 2.28]}, "guest_off_its_site_Å": 0.02, "largest_move_of_a_host_atom_Å": 0.26, "the_cell's_moment_μB": 0, "highest_filled_orbital": {"eV": -0.44, "percent_on_the_guest": 6}, "lowest_empty_orbital": {"eV": 1.83, "percent_on_the_guest": 33}}, "0": {"nearest_atoms_Å": {"P": [2.3, 2.3, 2.32, 2.32]}, "guest_off_its_site_Å": 0.09, "largest_move_of_a_host_atom_Å": 0.28, "the_cell's_moment_μB": 1, "moment_on_the_guest_μB": 0.63, "highest_filled_orbital": {"eV": 0.62, "percent_on_the_guest": 28}, "lowest_empty_orbital": {"eV": 2.2, "percent_on_the_guest": 35}}, "-1": {"nearest_atoms_Å": {"P": [2.34, 2.34, 2.34, 2.35]}, "guest_off_its_site_Å": 0.0, "largest_move_of_a_host_atom_Å": 0.21, "the_cell's_moment_μB": 2, "moment_on_the_guest_μB": 1.33, "highest_filled_orbital": {"eV": 0.98, "percent_on_the_guest": 30}, "lowest_empty_orbital": {"eV": 2.42, "percent_on_the_guest": 34}}, "-2": {"nearest_atoms_Å": {"P": [2.37, 2.37, 2.38, 2.38]}, "guest_off_its_site_Å": 0.0, "largest_move_of_a_host_atom_Å": 0.15, "the_cell's_moment_μB": 3, "moment_on_the_guest_μB": 1.96, "highest_filled_orbital": {"eV": 1.29, "percent_on_the_guest": 32}, "lowest_empty_orbital": {"eV": 3.08, "percent_on_the_guest": 8}}}}}, "structure": {"host": {"relaxed_in": "r²SCAN", "relaxed_by": "our DFT code", "cell": {"a": 5.579}, "sites": [["In", "1a", 0, 0, 0], ["Al", "3c", 0, 0.5, 0.5], ["P", "4e", 0.261, 0.261, 0.261]], "starting_structure": "an ordered model of a disordered alloy, made by putting other elements into a structure from the Materials Project or the Crystallography Open Database and relaxing it with the learned potential PET-OMat"}, "defect_in_r²SCAN": {"supercell_vectors_Å": [[-5.579, -5.579, 5.579], [-5.579, 5.579, 5.579], [-5.579, 0.0, -11.159]], "the_16_nearest_atoms_from_the_guest_by_charge_Å": {"+1": [["P", 1.33, 1.33, 1.33], ["P", -1.33, 1.33, -1.33], ["P", 1.34, -1.33, -1.33], ["P", -1.34, -1.33, 1.33], ["Al", -0.04, -2.76, -2.76], ["Al", 0.05, -2.76, 2.76], ["Al", -2.76, -2.76, -0.05], ["Al", 2.77, -2.77, 0.05], ["Al", -2.77, -0.04, -2.77], ["Al", -0.04, 2.77, 2.77], ["Al", 2.78, -0.04, 2.76], ["Al", -2.77, 2.78, 0.05], ["Al", 0.04, 2.77, -2.78], ["Al", -2.77, 0.05, 2.78], ["Al", 2.78, 2.77, -0.05], ["Al", 2.77, 0.05, -2.79]], "0": [["P", 1.32, 1.39, 1.3], ["P", -1.33, 1.39, -1.28], ["P", -1.42, -1.21, 1.39], ["P", 1.43, -1.22, -1.38], ["Al", -0.01, -2.64, -2.74], ["Al", 0.01, -2.64, 2.75], ["Al", -2.78, -2.66, 0.0], ["Al", 2.78, -2.66, 0.01], ["Al", -2.77, 0.07, -2.74], ["Al", 2.77, 0.07, 2.75], ["Al", 0.01, 2.82, -2.74], ["Al", -0.02, 2.82, 2.75], ["Al", 2.76, 2.83, -0.03], ["Al", -2.76, 2.83, 0.04], ["Al", 2.81, 0.11, -2.81], ["Al", -2.81, 0.11, 2.82]], "-1": [["P", -1.38, 1.28, -1.38], ["P", 1.38, 1.29, 1.38], ["P", -1.39, -1.27, 1.38], ["P", 1.39, -1.28, -1.38], ["Al", 0.01, -2.71, -2.75], ["Al", -0.02, -2.71, 2.75], ["Al", 2.74, 2.71, 0.0], ["Al", -0.01, 2.71, -2.75], ["Al", 2.75, -2.71, -0.01], ["Al", -2.75, 2.71, 0.0], ["Al", -2.75, -2.71, 0.01], ["Al", 0.0, 2.71, 2.75], ["Al", 2.78, 0.0, 2.79], ["Al", -2.79, 0.0, -2.79], ["Al", 2.8, -0.01, -2.8], ["Al", -2.8, -0.01, 2.8]], "-2": [["P", 1.36, 1.36, 1.36], ["P", -1.36, -1.35, 1.36], ["P", -1.36, 1.36, -1.36], ["P", 1.36, -1.36, -1.36], ["Al", -2.74, 0.04, -2.74], ["Al", 2.74, 0.04, 2.74], ["Al", -0.02, 2.75, -2.74], ["Al", 0.02, 2.75, 2.74], ["Al", 2.74, 2.75, 0.02], ["Al", -2.74, 2.75, -0.02], ["Al", 2.74, -2.75, -0.04], ["Al", -2.74, -2.75, 0.04], ["Al", 0.04, -2.75, -2.74], ["Al", -0.04, -2.75, 2.75], ["Al", 2.75, -0.03, -2.75], ["Al", -2.74, -0.03, 2.75]]}}}, "notes": {"on all the methods": ["Charges from +3 to −3 were calculated, in a supercell of 48 atoms whose images lie 9.7 Å apart. There, at one mean-value k-point, away from Γ, VASP relaxed 48 defect structures with PBEsol, and then, with r²SCAN, the best at each charge that the defect held. A relaxation stops, often at its first step in the second functional, once it is predicted to gain under 4 meV more in the first or 8 meV in the second (16 after its first step), and that gain is counted. One that runs out of steps may have up to 50 meV left. The size correction (after Kumagai and Oba) uses a static permittivity of 10.2. Of the structures in PBEsol, 20 began from random distortions, at charges of +2, +1, 0, −1 and −2. Where PBEsol left other forms near the best there, the lowest few were relaxed in r²SCAN too. That stage found no clearly lower state that is counted.", "Only the nearest neighbours are listed, so longer bonds may be left out.", "Every value leaves out spin–orbit coupling, which in r²SCAN narrows the host's gap by 0.04 eV (2%).", "The host was relaxed with its symmetry kept. On a coarser k-mesh that both codes took, VASP's gap with the supercell's PAW files differs from our DFT code's in HSE06 by +0.001 eV (+0.1%), and in DD-RSH-CAM by +0.004 eV (+0.1%).", "DD-RSH-CAM's share of exact exchange comes from the electronic permittivity in r²SCAN, and wasn't made self-consistent. Fitted to the screening in the random-phase approximation on r²SCAN's bands, its inverse range is 1.23 Å⁻¹.", "The search can still miss a lower structure. In 91 settled defects of a random sample, twelve further random starting structures at each charge that they held lowered the least energy at some Fermi level by over 0.1 eV in 11, in r²SCAN's first supercell. The median of those falls was 0.4 eV (17% of the gap), and the largest 1.9 eV. Counting unstable charges too, 27 of 424 states fell by over 0.1 eV. This record's values include no such further random structures.", "To scale any error here, 0.1 eV is 4.2% of this crystal's gap in HSE06. The tests and other runs of ours that the methods' notes cite mostly used earlier builds of the programs."], "on r²SCAN": ["Aligned by the mean electrostatic potential, HSE06's valence-band top lies 0.28 eV below r²SCAN's, and its conduction-band bottom 0.06 eV above r²SCAN's, whose gap is 2.06 eV with the supercell's settings. Unless it is said below, a deep level stays put while those edges move, so its depth changes by that edge's shift.", "With r²SCAN, VASP also relaxed the states that are stable or nearly so in a larger supercell, of 96 atoms whose images lie 13.7 Å apart, and corrected them likewise. That changed their energies by −0.09 eV at +1, −0.04 eV at 0, −0.04 eV at −1 and −0.13 eV at −2. The results include those changes, while the structures and the relaxation that follows a capture are the first cell's. Any other charge takes the change of the nearest one that was repeated. Counting from the valence-band top, the first cell alone gave (+1/0) at 1.16 eV; (0/−1) at 1.81 eV; (−1/−2) at 2.35 eV.", "At a charge of −1, with two unpaired electrons and 83% of the atoms' spin on one Ru, it has 4 P at 2.34 Å, where In had 4 P at 2.52 Å. At a charge of −2, with three unpaired electrons and 83% of the atoms' spin on one Ru, it has 4 P at 2.35 Å, where In had 4 P at 2.52 Å. At a charge of 0, with one unpaired electron and 76% of the atoms' spin on one Ru, it has 4 P at 2.32 Å, where In had 4 P at 2.52 Å. At a charge of +1, it has 4 P at 2.31 Å, where In had 4 P at 2.52 Å.", "These energies put the crystal 12 meV per atom above its competing phases of other formulas, which is within the functional's error, so it is taken as level with them, which narrows the chemical potentials' range or fixes them.", "The atoms then move, by 1.7 amu^½ Å in mass-weighted distance, and give 0.21 eV to phonons, so the emission peaks at 1.00 eV. Of that relaxation, 0.05 eV is the correction for the cell's size, mostly for the ions' polarisation beyond it. The motion and its forces are only those within the cell. By the forces that set off that motion, the phonons' mean energy is 37 meV, and so the Huang–Rhys factor is 5.7. That makes the band 0.21 eV wide at half its height in the cold, and 0.26 eV at 300 K. The two states' parabolas cross 1.2 eV up, which is the classical barrier to capture without light. Any error in HSE06's gap passes into these energies. Stiff modes rule the phonons' mean energy, so the Huang–Rhys factor is a lower bound. This isn't the light of a transition within Ru's own d or f shells, which wasn't calculated. In our tests of an earlier version of this method in GaN, emission peaks were 0.15 to 0.9 eV too low, or 4 to 26% of its gap.", "Where Ru has a partly filled d or f shell, its levels are less sure, since r²SCAN misplaces such a shell. That near the conduction-band bottom, and at so high a charge, (−1/−2) may not lie in the gap at all, given the error of the correction for the cell's size.", "The size correction reaches 1.8 eV in the first supercell, so the energy at a charge of −3 is less sure. HSE06 often makes so wide a gap too narrow, by a few tenths of an eV or, in the widest, by over 2 eV, so levels may lie further from one edge or both than is given, and one just inside the true gap may be missed. The edges' error also passes into the formation energies of charged states, and of those with a shallow or localised carrier.", "The chemical potentials rest on energies at 0 K in r²SCAN, by our DFT code, of the elements, the host and any competing phases, each relaxed within its symmetry and searched for lower magnetic states in small cells. Those phases were picked from lists of known and predicted crystals by earlier calculations and learned potentials' estimates, so one may have been missed. Unmeasured cells that seem to be only the host with a little of the guest weren't counted."], "on HSE06": ["Our DFT code then relaxed the perfect cell and eight of the defect's structures in HSE06, on the same lattice. The perfect cell's atoms moved by up to 0.01 Å, which gained 0.00 eV, and the defect's structures were given the same moves beforehand. The valence-band top and the gap of 2.40 eV are HSE06's by our DFT code for the crystal's own cell, whose atoms were relaxed likewise, but on a k-mesh and with its symmetry kept. That hardly changed the gap.", "At each structure's end our DFT code searched for a lower electronic state, with the net spin free. The atoms were held in that search, so it can miss a state that is lower only once they have moved. For the states that count it found none more than 0.03 eV lower.", "With r²SCAN, VASP also relaxed the states that are stable or nearly so in a larger supercell, of 96 atoms whose images lie 13.7 Å apart, and corrected them likewise. That changed their energies by −0.09 eV at +1, −0.04 eV at 0, −0.04 eV at −1 and −0.13 eV at −2. HSE06 wasn't run in that cell, and its energies at those charges are given the same changes. Any other charge takes the change of the nearest one that was repeated.", "As the Fermi level rises through the gap, the defect's charge goes from +1 to 0, then −1, then −2. (+1/0) lies 1.08 eV above the valence-band top and 1.33 eV below the conduction-band bottom. (0/−1) lies 1.70 eV above the valence-band top and 0.70 eV below the conduction-band bottom. (−1/−2) lies 2.17 eV above the valence-band top and 0.23 eV below the conduction-band bottom.", "At a charge of −1, with two unpaired electrons and 59% of the atoms' spin on one Ru, it has 4 P at 2.34 Å, where In had 4 P at 2.52 Å. At a charge of 0, with one unpaired electron and 55% of the atoms' spin on one Ru, it has 4 P at 2.31 Å, where In had 4 P at 2.52 Å. At a charge of −2, with three unpaired electrons and 59% of the atoms' spin on one Ru, it has 4 P at 2.36 Å, where In had 4 P at 2.52 Å. At a charge of +1, it has 4 P at 2.29 Å, where In had 4 P at 2.52 Å.", "The defect's own relaxation in HSE06 gained 0.02 eV at +3, 0.01 eV at +2, 0.01 eV at +1, 0.01 eV at 0, 0.01 eV at −1, 0.01 eV at −2 and 0.01 eV at −3.", "At a charge of +1 the defect can capture an electron from the conduction-band bottom, which frees 1.33 eV. The atoms then move, by 1.8 amu^½ Å in mass-weighted distance, and give 0.24 eV to phonons, so the emission peaks at 1.09 eV. Of that relaxation, 0.05 eV is the correction for the cell's size, mostly for the ions' polarisation beyond it. The motion and its forces are only those within the cell. By the forces that set off that motion, the phonons' mean energy is 37 meV, and so the Huang–Rhys factor is 6.4. That makes the band 0.22 eV wide at half its height in the cold, and 0.28 eV at 300 K. The two states' parabolas cross 1.2 eV up, which is the classical barrier to capture without light. Any error in HSE06's gap passes into these energies. Stiff modes rule the phonons' mean energy, so the Huang–Rhys factor is a lower bound. This isn't the light of a transition within Ru's own d or f shells, which wasn't calculated. This hybrid's light, as it's calculated here, wasn't checked against measurement.", "Where Ru has a partly filled d or f shell, its levels are less sure, since its starting structures and spins come from semilocal functionals, and a hybrid too can misplace such a shell. That near the conduction-band bottom, and at so high a charge, (−1/−2) may not lie in the gap at all, given the error of the correction for the cell's size.", "HSE06 often makes so wide a gap too narrow, by a few tenths of an eV or, in the widest, by over 2 eV, so levels may lie further from one edge or both than is given, and one just inside the true gap may be missed."], "on DD-RSH-CAM": ["Our DFT code then relaxed the perfect cell and eight of the defect's structures in DD-RSH-CAM, on the same lattice. The perfect cell's atoms hardly moved. The valence-band top and the gap of 2.55 eV are DD-RSH-CAM's by our DFT code for the crystal's own cell, whose atoms were relaxed likewise, but on a k-mesh and with its symmetry kept. That hardly changed the gap. DD-RSH-CAM's share of exact exchange falls from 100% at short range to 13% at long range, which is the inverse of the crystal's electronic permittivity, and is half way between at 0.4 Å.", "At each structure's end our DFT code searched for a lower electronic state, with the net spin free. The atoms were held in that search, so it can miss a state that is lower only once they have moved. For the states that count it found none more than 0.03 eV lower.", "With r²SCAN, VASP also relaxed the states that are stable or nearly so in a larger supercell, of 96 atoms whose images lie 13.7 Å apart, and corrected them likewise. That changed their energies by −0.09 eV at +1, −0.04 eV at 0, −0.04 eV at −1 and −0.13 eV at −2. DD-RSH-CAM wasn't run in that cell, and its energies at those charges are given the same changes. Any other charge takes the change of the nearest one that was repeated.", "As the Fermi level rises through the gap, the defect's charge goes from +1 to 0, then −1, then −2. (+1/0) lies 1.12 eV above the valence-band top and 1.43 eV below the conduction-band bottom. (0/−1) lies 1.73 eV above the valence-band top and 0.82 eV below the conduction-band bottom. (−1/−2) lies 2.18 eV above the valence-band top and 0.37 eV below the conduction-band bottom.", "That puts (+1/0) 1.20 eV, (0/−1) 0.59 eV and (−1/−2) 0.14 eV below HSE06's conduction-band bottom.", "At a charge of −1, with two unpaired electrons and 66% of the atoms' spin on one Ru, it has 4 P at 2.34 Å, where In had 4 P at 2.52 Å. At a charge of 0, with one unpaired electron and 63% of the atoms' spin on one Ru, it has 4 P at 2.31 Å, where In had 4 P at 2.52 Å. At a charge of −2, with three unpaired electrons and 65% of the atoms' spin on one Ru, it has 4 P at 2.38 Å, where In had 4 P at 2.52 Å. At a charge of +1, it has 4 P at 2.28 Å, where In had 4 P at 2.52 Å.", "The defect's own relaxation in DD-RSH-CAM gained 0.03 eV at +3, 0.02 eV at +2, 0.01 eV at +1, 0.01 eV at 0, 0.01 eV at −1, 0.02 eV at −2 and 0.04 eV at −3.", "At a charge of +1 the defect can capture an electron from the conduction-band bottom, which frees 1.43 eV. The atoms then move, by 1.9 amu^½ Å in mass-weighted distance, and give 0.26 eV to phonons, so the emission peaks at 1.17 eV. Of that relaxation, 0.05 eV is the correction for the cell's size, mostly for the ions' polarisation beyond it. The motion and its forces are only those within the cell. By the forces that set off that motion, the phonons' mean energy is 37 meV, and so the Huang–Rhys factor is 6.9. That makes the band 0.23 eV wide at half its height in the cold, and 0.29 eV at 300 K. The two states' parabolas cross 1.3 eV up, which is the classical barrier to capture without light. Any error in DD-RSH-CAM's gap passes into these energies. Stiff modes rule the phonons' mean energy, so the Huang–Rhys factor is a lower bound. This isn't the light of a transition within Ru's own d or f shells, which wasn't calculated. This hybrid's light, as it's calculated here, wasn't checked against measurement.", "Where Ru has a partly filled d or f shell, its levels are less sure, since its starting structures and spins come from semilocal functionals, and a hybrid too can misplace such a shell."]}, "run_times": ["HSE06 single point, with a search for lower states, in our DFT code, 2 runs (48 atoms): 131 to 337 s each on 8 vCPUs (Intel Xeon).", "HSE06 relaxation, with a search for lower states, in our DFT code, 9 runs (48 atoms): 143 to 662 s each on 8 vCPUs (AMD EPYC, Intel Xeon).", "HSE06 band edges of the host in our DFT code, 2 runs (8 atoms): 6 to 10 s each on 16 vCPUs (AMD EPYC, Intel Xeon).", "HSE06 relaxation of the host's own cell in our DFT code (8 atoms): 13 s on 8 vCPUs (AMD EPYC).", "DD-RSH-CAM single point, with a search for lower states, in our DFT code, 2 runs (48 atoms): 297 to 606 s each on 8 vCPUs (Intel Xeon).", "DD-RSH-CAM relaxation, with a search for lower states, in our DFT code, 9 runs (48 atoms): 64 to 1,537 s each on 8 vCPUs (AMD EPYC, Intel Xeon).", "DD-RSH-CAM band edges of the host in our DFT code, 2 runs (8 atoms): 11 to 21 s each on 16 vCPUs (Intel Xeon).", "DD-RSH-CAM relaxation of the host's own cell in our DFT code (8 atoms): 36 s on 8 vCPUs (Intel Xeon).", "HSE06 single point of a reference in our DFT code, 2 runs (1 to 2 atoms): 24 to 35 s each on 8 vCPUs (AMD EPYC).", "r²SCAN single point, with a search for lower states, in our DFT code, 5 runs (48 atoms): 23 to 140 s each on 8 vCPUs (AMD EPYC, Intel Xeon).", "r²SCAN single point of a reference in our DFT code, 2 runs (1 to 2 atoms): 6 to 12 s each on 8 vCPUs (AMD EPYC, Intel Xeon).", "G₀W₀ of the host in our DFT code (8 atoms): 9 s on 16 vCPUs (Intel Xeon).", "G₀W₀ of a doped supercell in our DFT code (48 atoms): 27 s on 16 vCPUs (AMD EPYC)."]}